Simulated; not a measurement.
{"material": "amorphous SiO₂/largely crystalline HfO₂ with an oxide layer of 50% Ac and 50% Ce, at 3.6×10¹⁴ cations/cm²", "family": "thinner and thicker dipole layers between amorphous silica and largely crystalline hafnia", "design": {"dopant": "Ce", "codopant": "Ac", "share": 50, "cations": 4}, "added_cations_1e14_per_cm2": {"Ac": 1.81, "Ce": 1.81}, "method": "Learned potentials made this structure. NEP89 quenched the two films, and PET-MAD relaxed them, and then, with every mass set to 25 u, melted the middle of the stack at 5000 K, held it at 3200 K for 4.5 ps, cooled it to 1400 K in 9 ps and then to 100 K, and relaxed it. r²SCAN at 500 eV (PAW, Γ point, dipole correction) then relaxed it for up to 12 steps, towards 0.12 eV/Å. Atoms tagged 0 stayed where the potentials put them, and those tagged 2 moved as one body. The undoped stacks' and crystalline oxides' values were calculated beforehand in the DFT code, with the same PAW files. A threshold shift is the vacuum step of a blank, which is the same stack with a layer of HfO₂, less this stack's. The blank's layer has as many cations as this one. What HSE06 adds to the blank is taken from a blank with eight. No cell was tested for whether bonds still join the silica to the hafnia.", "check_against_measurements": "At this dose the method failed its check. With La, Al and Y, mean shifts from the blank were 0.165 V off, where predicting no shift gives 0.166, though the three came out in the measured order. From the stack with no layer, which wasn't the check's zero, they were 0.05 V off. The measured values were interpolated or scaled from other doses, and the other elements and quantities are unchecked at this one. No measured shift was compared for Ac. No measured shift was compared for Ce.", "limits": "There is no silicon channel, gate metal or fixed charge, and the layer was put at the interface by hand. The potentials have no explicit long-range electrostatics. PET-MAD's energies favour large dipoles more than r²SCAN's do, so it probably exaggerates differences between layers. The slab's free faces can set its gap. The melt's height is fixed by an assumed volume for each oxide, which the added thickness mostly repeats.", "note": "This is one small glass. Its step scatters from glass to glass by 0.6 to 1.2 V, depending on the layer, so only the mean of many is a prediction. A state's shares are as the DFT code divides it among the atoms, and another division would give other shares.", "zero_of_the_shifts": "The blank only adds HfO₂ to HfO₂, which should shift nothing, yet its vacuum step lies 0.21 ± 0.05 V from that of the stack with no layer, for an unknown cause. So the zero of these shifts is unsure by about that much, and those from the blank were mostly more negative than the measured ones.", "threshold_shift_of_all_cells_V": {"mean": -0.385, "standard_error": 0.079, "cells": 124, "mean_from_the_stack_with_no_layer": -0.179}, "r2SCAN": {"vacuum_step_hafnia_less_silica_eV": -1.153, "slab_gap_eV": 2.17, "highest_filled_state_shares": {"O": 0.94, "Si": 0.01, "Hf": 0.03, "Ce": 0.02, "Ac": 0.01}, "lowest_empty_state_shares": {"O": 0.03, "Si": 0.0, "Hf": 0.0, "Ce": 0.97, "Ac": 0.0}, "threshold_shift_V": -0.357, "largest_force_left_eV_per_angstrom": 0.102, "dopants": {"Ac": {"effective_coordination_number": 6.38, "oxygen_bond_angstrom": 2.534, "share_of_its_oxygens_on_Si": 0.25, "share_of_its_oxygens_on_Hf": 0.92}, "Ce": {"effective_coordination_number": 4.82, "oxygen_bond_angstrom": 2.185, "share_of_its_oxygens_on_Si": 0.18, "share_of_its_oxygens_on_Hf": 0.82}}, "Si_O_Si_bridges": 44, "oxygens_on_one_Si": 8, "O_O_bonds": 0}, "structure_from_the_learned_potentials": {"cell_angstrom": [10.5, 10.5, 28.0], "elements": "O O O O O O Si O Si Si Si O O O O O Si Si Si O O O O O O Si Si Si O O O Si O O O O Si O O O O Si O O O O Si Si O O Si Si O O Si O O O O O Si Si Si Si O O O Si O O O Si O O Hf O O Hf O Hf O O O Hf O Hf O O O O Hf O Hf Hf Hf Hf O O O O O O Hf O O O Hf O Hf O O O O Hf O O Hf Hf O O O Hf O O Hf O Hf O O O Hf Hf O O O Hf Hf O O O O Hf O O O O O O O O O Ce Ac Ac Ce", "tags": "10111001101101000101001001100010000101111001000010001111001111100101010121112212222122111221211121121122211112112222121221122112211122122111222111111111111", "positions_angstrom": [[8.044, 2.582, 9.815], [5.072, 6.774, 6.394], [4.931, 7.19, 9.985], [7.822, 4.368, 11.55], [0.734, 8.188, 11.91], [7.881, 7.636, 6.057], [1.552, 8.604, 6.399], [7.775, 6.836, 10.492], [4.516, 5.622, 9.576], [4.148, 9.952, 6.232], [8.12, 0.039, 11.565], [1.922, 5.915, 12.407], [2.979, 3.093, 6.301], [2.695, 2.367, 12.138], [3.766, 5.393, 8.124], [9.77, 1.144, 8.488], [4.413, 2.364, 6.533], [7.627, 9.032, 14.084], [8.202, 1.289, 8.892], [3.892, 5.035, 10.953], [1.189, 4.68, 7.883], [5.832, 3.13, 6.225], [4.149, 0.496, 12.933], [2.469, 7.542, 7.264], [9.342, 5.638, 5.336], [0.799, 6.629, 11.507], [3.104, 0.868, 11.746], [9.357, 4.074, 5.782], [6.7, 7.83, 8.248], [0.802, 9.751, 7.263], [1.102, 6.479, 9.906], [0.252, 5.694, 8.744], [4.373, 0.968, 5.684], [9.897, 6.681, 7.743], [2.63, 5.498, 5.801], [6.097, 5.272, 9.222], [3.447, 0.871, 8.686], [10.002, 2.84, 11.735], [0.723, 9.778, 9.783], [3.62, 4.355, 13.582], [9.866, 5.996, 11.941], [7.42, 2.819, 6.504], [1.883, 1.278, 8.502], [4.373, 6.76, 13.121], [0.444, 3.66, 5.694], [4.423, 2.023, 8.121], [1.805, 4.212, 6.426], [0.62, 0.262, 8.502], [9.051, 8.58, 14.74], [3.784, 10.035, 7.824], [9.432, 7.019, 6.203], [6.34, 7.835, 6.671], [7.52, 9.34, 12.435], [9.556, 4.992, 9.607], [6.486, 6.862, 9.511], [5.25, 5.888, 15.578], [8.34, 2.939, 5.096], [7.462, 1.465, 7.438], [6.571, 7.806, 14.277], [3.674, 0.599, 10.264], [3.51, 5.513, 12.496], [8.704, 5.547, 10.88], [5.127, 7.124, 14.542], [3.541, 6.37, 6.849], [8.438, 3.956, 7.18], [7.794, 0.06, 9.944], [2.795, 9.296, 5.526], [8.437, 2.866, 11.37], [5.598, 9.187, 6.106], [9.724, 10.414, 11.799], [0.24, 7.899, 5.66], [0.573, 9.69, 11.365], [7.736, 3.082, 20.885], [6.538, 4.444, 18.182], [2.03, 6.776, 18.791], [9.945, 1.513, 15.082], [7.736, 10.083, 20.886], [3.898, 1.328, 21.383], [0.82, 10.054, 16.685], [1.232, 6.577, 22.478], [7.78, 1.33, 22.843], [10.264, 6.579, 21.084], [10.263, 3.079, 21.086], [7.88, 2.985, 18.675], [2.527, 4.828, 22.854], [1.233, 3.077, 22.478], [3.349, 6.636, 17.322], [7.739, 1.554, 12.188], [9.045, 1.244, 19.212], [7.78, 4.829, 22.841], [6.487, 3.076, 22.472], [3.566, 8.407, 19.222], [9.15, 4.828, 21.37], [2.531, 3.15, 18.795], [4.785, 5.156, 17.416], [7.564, 10.249, 18.838], [0.086, 1.327, 22.899], [0.993, 8.534, 18.925], [1.225, 1.553, 18.295], [5.34, 1.326, 22.904], [1.809, 10.411, 12.13], [7.199, 10.458, 14.721], [1.233, 10.076, 22.478], [0.086, 4.828, 22.9], [2.486, 6.581, 20.897], [6.484, 1.475, 18.978], [10.297, 4.993, 17.162], [8.892, 4.833, 19.283], [4.012, 2.434, 13.802], [10.262, 10.077, 21.087], [3.376, 10.002, 17.128], [3.57, 1.345, 19.24], [5.011, 10.077, 21.091], [6.486, 6.576, 22.472], [2.527, 1.331, 22.855], [5.339, 8.326, 22.903], [7.75, 1.902, 14.759], [9.15, 1.328, 21.371], [8.748, 10.186, 17.208], [2.485, 3.082, 20.895], [7.737, 6.581, 20.885], [7.627, 6.371, 18.769], [3.766, 3.404, 17.206], [2.528, 8.33, 22.852], [3.899, 8.327, 21.381], [8.476, 8.258, 19.077], [2.134, 10.206, 18.708], [5.34, 4.827, 22.903], [7.779, 8.329, 22.84], [7.594, 2.08, 16.719], [4.575, 8.326, 17.428], [10.054, 1.224, 17.074], [0.085, 8.326, 22.9], [5.011, 3.077, 21.091], [1.224, 4.793, 18.612], [6.487, 10.076, 22.473], [9.15, 8.327, 21.37], [9.635, 3.159, 17.529], [6.061, 9.62, 17.678], [8.701, 6.301, 17.065], [5.011, 6.576, 21.089], [3.898, 4.827, 21.382], [2.485, 10.083, 20.896], [3.737, 4.863, 19.294], [0.789, 6.813, 17.047], [4.256, 8.316, 15.308], [0.561, 4.438, 15.434], [2.935, 1.583, 15.166], [5.812, 6.902, 18.194], [5.784, 2.406, 14.687], [8.674, 3.525, 14.021], [9.8, 8.332, 16.852], [2.383, 9.87, 14.795], [5.101, 1.357, 16.999], [0.192, 3.31, 13.755]]}, "structure_after_r2SCAN": {"cell_angstrom": [10.5, 10.5, 28.0], "elements": "O O O O O O Si O Si Si Si O O O O O Si Si Si O O O O O O Si Si Si O O O Si O O O O Si O O O O Si O O O O Si Si O O Si Si O O Si O O O O O Si Si Si Si O O O Si O O O Si O O Hf O O Hf O Hf O O O Hf O Hf O O O O Hf O Hf Hf Hf Hf O O O O O O Hf O O O Hf O Hf O O O O Hf O O Hf Hf O O O Hf O O Hf O Hf O O O Hf Hf O O O Hf Hf O O O O Hf O O O O O O O O O Ce Ac Ac Ce", "tags": "10111001101101000101001001100010000101111001000010001111001111100101010121112212222122111221211121121122211112112222121221122112211122122111222111111111111", "positions_angstrom": [[8.011, 2.593, 9.786], [5.072, 6.774, 6.394], [4.924, 7.206, 9.97], [7.778, 4.401, 11.493], [0.573, 8.258, 11.894], [7.881, 7.636, 6.057], [1.552, 8.604, 6.399], [7.786, 6.861, 10.473], [4.513, 5.64, 9.567], [4.148, 9.952, 6.232], [8.118, 0.082, 11.52], [1.957, 6.138, 12.369], [2.979, 3.093, 6.301], [2.783, 2.389, 11.935], [3.766, 5.393, 8.124], [9.77, 1.144, 8.488], [4.413, 2.364, 6.533], [7.664, 9.067, 13.995], [8.202, 1.289, 8.892], [3.852, 5.052, 10.916], [1.189, 4.68, 7.883], [5.832, 3.13, 6.225], [4.122, 0.503, 12.925], [2.469, 7.542, 7.264], [9.342, 5.638, 5.336], [0.761, 6.714, 11.481], [3.144, 0.853, 11.684], [9.357, 4.074, 5.782], [6.7, 7.83, 8.248], [0.802, 9.751, 7.263], [1.075, 6.525, 9.888], [0.252, 5.694, 8.744], [4.373, 0.968, 5.684], [9.897, 6.681, 7.743], [2.63, 5.498, 5.801], [6.093, 5.283, 9.225], [3.447, 0.871, 8.686], [9.985, 2.9, 11.632], [0.709, 9.759, 9.757], [3.479, 4.423, 13.517], [9.873, 5.987, 11.918], [7.42, 2.819, 6.504], [1.883, 1.278, 8.502], [4.464, 6.778, 12.992], [0.444, 3.66, 5.694], [4.423, 2.023, 8.121], [1.805, 4.212, 6.426], [0.62, 0.262, 8.502], [9.095, 8.664, 14.647], [3.784, 10.035, 7.824], [9.432, 7.019, 6.203], [6.34, 7.835, 6.671], [7.573, 9.335, 12.343], [9.549, 4.995, 9.588], [6.481, 6.872, 9.516], [5.255, 5.932, 15.436], [8.34, 2.939, 5.096], [7.462, 1.465, 7.438], [6.632, 7.824, 14.187], [3.727, 0.509, 10.228], [3.494, 5.591, 12.441], [8.7, 5.56, 10.856], [5.171, 7.181, 14.421], [3.541, 6.37, 6.849], [8.438, 3.956, 7.18], [7.78, 0.057, 9.909], [2.795, 9.296, 5.526], [8.408, 2.904, 11.335], [5.598, 9.187, 6.106], [9.728, 10.558, 11.747], [0.24, 7.899, 5.66], [0.536, 9.755, 11.336], [7.632, 3.237, 20.718], [6.471, 4.574, 18.004], [1.995, 6.868, 18.618], [9.874, 1.595, 14.96], [7.631, 10.238, 20.719], [3.793, 1.483, 21.216], [0.79, 10.211, 16.637], [1.128, 6.732, 22.311], [7.676, 1.485, 22.676], [10.16, 6.734, 20.917], [10.159, 3.234, 20.919], [7.801, 3.131, 18.511], [2.423, 4.983, 22.687], [1.128, 3.232, 22.311], [3.299, 6.771, 17.132], [7.701, 1.587, 12.138], [8.983, 1.4, 19.045], [7.675, 4.985, 22.674], [6.382, 3.232, 22.306], [3.495, 8.55, 19.052], [9.045, 4.983, 21.203], [2.429, 3.287, 18.636], [4.714, 5.276, 17.266], [7.5, 10.397, 18.675], [-0.018, 1.483, 22.732], [0.934, 8.635, 18.769], [1.144, 1.72, 18.165], [5.236, 1.482, 22.737], [1.806, 10.448, 12.062], [7.182, 10.491, 14.589], [1.128, 10.232, 22.312], [-0.019, 4.984, 22.733], [2.382, 6.736, 20.73], [6.426, 1.616, 18.855], [10.21, 5.142, 16.993], [8.814, 4.978, 19.12], [3.94, 2.512, 13.69], [10.158, 10.232, 20.92], [3.333, 10.112, 16.952], [3.481, 1.481, 19.069], [4.906, 10.233, 20.924], [6.382, 6.732, 22.305], [2.423, 1.486, 22.688], [5.235, 8.482, 22.736], [7.675, 1.947, 14.627], [9.046, 1.483, 21.204], [8.707, 10.307, 17.071], [2.38, 3.237, 20.728], [7.633, 6.736, 20.718], [7.557, 6.513, 18.606], [3.658, 3.551, 17.052], [2.423, 8.485, 22.685], [3.795, 8.482, 21.214], [8.418, 8.401, 18.934], [2.062, 10.33, 18.521], [5.235, 4.982, 22.736], [7.674, 8.484, 22.673], [7.539, 2.151, 16.585], [4.535, 8.454, 17.277], [9.978, 1.364, 16.961], [-0.019, 8.481, 22.733], [4.906, 3.232, 20.924], [1.13, 4.91, 18.443], [6.382, 10.231, 22.306], [9.046, 8.482, 21.203], [9.544, 3.314, 17.34], [6.007, 9.752, 17.544], [8.645, 6.471, 16.919], [4.907, 6.732, 20.922], [3.793, 4.982, 21.215], [2.38, 10.239, 20.729], [3.62, 5.048, 19.128], [0.752, 6.923, 16.895], [4.289, 8.377, 15.155], [0.472, 4.61, 15.266], [2.768, 1.718, 14.987], [5.738, 7.023, 18.052], [5.717, 2.465, 14.55], [8.606, 3.553, 13.856], [9.791, 8.475, 16.793], [2.347, 9.918, 14.668], [5.01, 1.502, 16.898], [0.134, 3.346, 13.678]]}, "run_times": ["melt and quench of 2 cells with the learned potential PET-MAD, 64 runs (155 atoms): 1,849 to 4,348 s each on 4 vCPUs (AMD EPYC, Intel Xeon).", "r²SCAN relaxation, 128 runs (155 atoms): 403 to 8,822 s each on 16 vCPUs (AMD EPYC, Intel Xeon).", "HSE06 single point, 4 runs (155 atoms): 722 to 1,228 s each on 16 vCPUs (AMD EPYC, Intel Xeon)."]}